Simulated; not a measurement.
{"formula": "GdNbO4", "space_group": "P2/c", "property": "refractive index and optical absorption", "method": {"name": "r²SCAN by independent particles, moved to HSE06's gap, without excitons, local fields, phonons or spin–orbit coupling", "program": "dft", "known_error": "We have no test on magnets, and in our tests on 54 other crystals with direct gaps over 1.2 eV, it missed the refractive index measured below the gap by 3% on average."}, "notes": ["In a magnet one shift for all transitions is crude, and those within an ion's own shell, which colour many such crystals, are missing. r²SCAN misplaces the f levels of Gd, so the transitions from or to them are unreliable.", "The onsets share the error of HSE06's gap. In our tests on 35 oxides of early transition metals to which it gave over 4 eV, HSE06's gap was always wider than the measured one, mostly an edge of absorption, by 1.0 eV on average.", "The remaining notes are on the crystal's structure and ground state.", "In a wide-gap oxide of Ti, V, Nb, Ta, Mo or W, the gap in r²SCAN is typically 0 to 15% below the measured edge of absorption, by our tests.", "r²SCAN can choose the wrong magnetic order, or give one to a crystal that really has none."], "values": {"refractive_index_at_long_wavelengths": 2.13, "electronic_permittivity": 4.52, "refractive_index_at_589_nm": 2.17, "refractive_index_at_589_nm_by_polarisation": {"at 11° from c": 2.11, "along b": 2.14, "at 17° from a": 2.26}, "birefringence_at_long_wavelengths": 0.129, "birefringence_at_589_nm": 0.141, "abbe_number": 36, "onset_of_direct_absorption_at_1_per_μm_eV": 5.43, "onset_above_band_gap_eV": 0.46, "onset_of_direct_absorption_at_10_per_μm_eV": 5.71, "direct_absorption_at_589_nm_per_μm": 0, "efficiency_of_an_ideal_solar_cell_0.5_μm_thick_by_direct_absorption_percent": 0.0}, "structure": {"cell": {"a": 5.154, "b": 5.495, "c": 5.363, "beta": 95.86}, "sites": [["Gd", "2e", 0, 0.2404, 0.25], ["Nb", "2f", 0.5, 0.6999, 0.25], ["O", "4g", 0.2555, 0.0836, 0.5995], ["O", "4g", 0.2668, 0.4397, 0.9811]], "relaxed_in": "r²SCAN", "starting_structure": "a calculated one from the Alexandria database"}, "ground_state": {"method": "r²SCAN", "program": "dft", "energy_above_hull_meV_per_atom": 0, "magnetic_order": "antiferromagnetic"}, "notes_on_the_results": {"notes": ["Every transition is moved up by 1.20 eV, which makes the least direct gap 5.29 eV, as in HSE06. The band gap in HSE06 is 4.96 eV, and without phonons nothing is absorbed between the two.", "The transition across r²SCAN's least direct gap, at Γ, is weak: its Kane energy 2|p|²/m is 0.03 eV, as a mean over polarisations. The first transition at that point whose mean Kane energy is 1 eV or more lies 1.22 eV higher.", "Some polarisation reaches 1 per μm at 5.39 eV, and at 5.50 eV all of them do, a spread of 0.12 eV. The first polarisation lies at 24° from c and the last at 39° from a, 81° apart.", "Up to 12 eV, the mean ε₂, smoothed, has peaks of 6.1 at 6.4 eV and 6.2 at 9.9 eV."]}, "run_times": {"this_property": ["HSE06 single point with band energies (12 atoms, 36 k-points, bands at 10 k-points, spin-polarised): 44 s on 16 vCPUs (AMD EPYC).", "r²SCAN single point with independent-particle optics, 2 runs (12 atoms, 280 k-points, spin-polarised): 47 s (1 k-point for the optics, 55 empty bands) and 4.5 min (69 empty bands) on 16 vCPUs (AMD EPYC).", "Together these used 96 vCPU-minutes."]}}